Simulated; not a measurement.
{"material": "RuB₂ on Si(110)", "family": "metallic compounds on silicon and germanium", "design": {"semiconductor": "Si", "face": "(110)", "contact": "RuB2"}, "name": "RuB₂ on Si(110)", "semiconductor": "Si", "semiconductor_face": "(110)", "contact": "RuB2", "contact_structure": "relaxed from COD 1510818", "contact_space_group": "Pmmn", "spin": "none, so any magnetic order is left out", "terminating_element": null, "segregated_element": null, "method": "Periodic cells of alternating semiconductor and contact, each with two interfaces and its own orientation of the contact, which takes the strain. The learned potential PET-MAD chose each cell's endings and arrangement. Our DFT code then relaxed all but the semiconductor's middle in r²SCAN (PAW, 480 eV). A barrier joins r²SCAN's Fermi level to the bulk's HSE06 band edges through the electrostatic potential in that middle, with spin–orbit coupling in the valence edge. It and the interface energy are means of the cell's two interfaces. The interface energy is against the bulk semiconductor and the strained contact, whose strain energy is the learned potential's, at the chemical potentials given, which are in the middle of any range that is left free, and against the pure element for any added atoms. That with no reservoir has each cell at the potentials that favour it least, of those that the two crystals allow. A relaxation has settled once its forces are under 0.12 eV/Å and the next step promises under 0.03 eV, or once they are under 0.35 eV/Å and two steps have gained under 0.03 eV.", "check_against_measurements": {"summary": "This method failed its comparison with measurements on such contacts. Against published barriers of 12 compound contacts on Si and Ge, half of them sputtered nitrides and most with one reading, it was 0.30 eV off (root mean square). The difference between two contacts was 0.36 eV off, which is worse than the 0.26 eV of predicting none, and had the right sign in only 7 of 18 pairs that differ by 0.2 eV or more. Three of the nitrides, including the worst miss, had an amorphous layer at the interface, which the calculation lacks, but it fails without them too. SiGe and interface energies are unchecked. So these values are this method's, and aren't known to be a real contact's.", "properties": {}}, "notes": ["every interface is clean and at 0 K; the search lets the outer 3 to 4 Å of each crystal mix, which for a reactive metal can take up most or all of the contact, as that may be only 11 Å thick", "the search is short and can miss the lowest arrangement, and the barriers have no image lowering or band bending", "the k-mesh is shifted to leave out the zone's centre, so states at a band's very edge aren't sampled; a negative barrier means that the Fermi level lies in the band, and its size is rough", "VASP supplied the band edges' small steps from the k-mesh to the true extrema, and the spin–orbit shift"], "caution": "Some of these results are doubtful; see the notes after them.", "electron_barrier_eV": 0.6, "hole_barrier_eV": 0.52, "hse06_band_gap_eV": 1.12, "interface_energy_J_per_m2": 0.91, "interface_energy_with_no_reservoir_J_per_m2": 1.48, "values_are": "means over the cells", "cells_without_a_result": 0, "barrier_standard_error_eV": 0.14, "barrier_standard_error_is": "from the 0.14 eV by which such a contact's cells usually scatter", "chemical_potentials_against_the_elements_eV": {"Si": 0.0, "Ru": -0.47, "B": -0.23}, "cells": [{"contact_face": "(001)", "contact_strains_percent": [1.4, -3.1], "area_angstrom2": 104.6, "formula": "B96Ru64Si150", "electron_barrier_eV": 0.6, "hole_barrier_eV": 0.52, "interface_energy_J_per_m2": 0.91, "k_mesh": [4, 2, 1], "largest_force_eV_per_angstrom": 0.109, "relaxation_settled": true, "thickest_mixed_layer_angstrom": 1.7, "contact_atoms": 160, "contact_atoms_over_3.6_angstrom_from_the_semiconductors": 93, "structure_from_the_learned_potential": {"lattice_angstrom": [[-7.693, 5.44, 0.0], [-3.846, -10.879, 0.0], [-0.758, -3.339, 42.545]], "species": ["B", "B", "B", "B", "B", "B", "B", "B", "B", "B", "B", "B", "B", "B", "B", "B", "B", "B", "B", "B", "B", "B", "B", "B", "B", "B", "B", "B", "B", "B", "B", "B", "Ru", "Ru", "Ru", "Ru", "Ru", "Ru", "Ru", "Ru", "Si", "Si", "Ru", "Ru", "Ru", "Ru", "Ru", "Ru", "Si", "Si", "Si", "Si", "Ru", "Si", "Si", "Si", "Ru", "Si", "Si", "Si", "Si", "Si", "Si", "Si", "Si", "Si", "Si", "Si", "Si", "Si", "Si", "Si", "Si", "Si", "Si", "Si", "Si", "Si", "Si", "Si", "Si", "Si", "Si", "Si", "Si", "Si", "Si", "Si", "Si", "Si", "Si", "Si", "Si", "Si", "Si", "Si", "Si", "Si", "Si", "Si", "Si", "Si", "Si", "Si", "Si", "Si", "Si", "Si", "Si", "Si", "Si", "Si", "Si", "Si", "Si", "Si", "Si", "Si", "Si", "Si", "Si", "Si", "Si", "Si", "Si", "Si", "Si", "Si", "Si", "Si", "Si", "Si", "Si", "Si", "Si", "Si", "Si", "Si", "Si", "Si", "Si", "Si", "Si", "Si", "Si", "Si", "Si", "Si", "Si", "Si", "Si", "Si", "Si", "Si", "Si", "Si", "Si", "Si", "Si", "Si", "Si", "Si", "Si", "Si", "Si", "Si", "Si", "Si", "Si", "Si", "Si", "Si", "Si", "Si", "Si", "Si", "Si", "Si", "Si", "Si", "Si", "Si", "Si", "Si", "Si", "Si", "Si", "Si", "Si", "Ru", "Si", "Si", "Si", "Si", "Si", "Si", "Si", "Si", "Ru", "Ru", "Ru", "Ru", "Ru", "Ru", "Ru", "Si", "Ru", "Ru", "Ru", "Ru", "Ru", "Ru", "Ru", "Ru", "B", "B", "B", "B", "B", "B", "B", "B", "B", "B", "B", "B", "B", "B", "B", "B", "B", "B", "B", "B", "B", "B", "B", "B", "B", "B", "B", "B", "B", "B", "B", "B", "Ru", "Ru", "Ru", "Ru", "Ru", "Ru", "Ru", "Ru", "Ru", "Ru", "Ru", "Ru", "Ru", "Ru", "Ru", "Ru", "B", "B", "B", "B", "B", "B", "B", "B", "B", "B", "B", "B", "B", "B", "B", "B", "B", "B", "B", "B", "B", "B", "B", "B", "B", "B", "B", "B", "B", "B", "B", "B", "Ru", "Ru", "Ru", "Ru", "Ru", "Ru", "Ru", "Ru", "Ru", "Ru", "Ru", "Ru", "Ru", "Ru", "Ru", "Ru"], "cartesian_positions_angstrom": [[-0.986, -1.49, -18.026], [-3.852, -9.642, -18.029], [-6.934, 3.439, -18.034], [-8.855, -2.01, -18.033], [-2.898, -6.928, -18.016], [-9.808, -4.727, -18.014], [-6.26, -2.841, -18.011], [-4.524, -3.361, -17.997], [-7.219, -5.57, -17.981], [-5.484, -6.095, -17.984], [-1.936, -4.198, -17.976], [-4.339, 2.588, -17.993], [-3.582, -0.652, -17.984], [-6.455, -8.808, -17.987], [-7.901, 0.708, -18.002], [-5.308, -0.115, -18.003], [-6.988, 1.897, -16.996], [-0.92, 0.062, -16.963], [-7.935, -0.803, -16.983], [-5.279, 1.387, -16.971], [-6.228, -1.3, -16.974], [-3.819, -8.132, -16.944], [-9.848, -6.239, -16.907], [-8.886, -3.55, -16.897], [-4.566, -4.896, -16.877], [-2.643, 0.541, -16.885], [-2.852, -5.42, -16.871], [-7.179, -4.049, -16.871], [-5.531, -7.616, -16.87], [-8.133, -6.762, -16.854], [-1.878, -2.657, -16.849], [-3.63, -2.182, -16.842], [-7.788, 3.719, -16.093], [-9.718, -1.789, -16.094], [-10.674, -4.461, -16.072], [-5.408, -3.098, -16.058], [-6.359, -5.83, -16.035], [-8.758, 0.968, -16.042], [-4.452, -0.371, -16.037], [-3.481, 2.31, -16.029], [-6.077, 2.171, -15.254], [-7.187, -1.512, -15.211], [-1.699, 0.253, -14.976], [-2.736, -2.36, -14.96], [-4.639, -7.927, -14.967], [-9.095, -6.559, -14.932], [-3.706, -5.021, -14.91], [-7.979, -3.708, -14.897], [-10.201, -3.093, -13.95], [-7.415, 4.909, -13.911], [-5.653, -3.891, -13.729], [-3.52, -0.43, -13.634], [-8.742, -0.878, -13.609], [-1.943, -4.142, -13.564], [-6.332, -8.91, -13.538], [-7.407, -5.631, -13.499], [-4.94, 1.465, -13.5], [-6.873, 0.358, -13.422], [-4.945, -6.238, -13.38], [-9.75, -2.564, -11.691], [-7.587, 4.021, -11.67], [-5.707, -2.742, -11.622], [-1.84, -2.775, -11.614], [-5.667, 2.657, -11.584], [-7.652, -1.38, -11.547], [-3.754, -1.432, -11.536], [-7.719, -6.728, -11.41], [-5.903, -8.198, -11.32], [-4.037, -6.821, -11.312], [-9.64, -4.008, -9.732], [-7.667, 5.419, -9.73], [-1.874, -4.094, -9.648], [-5.762, -4.01, -9.624], [-7.651, -0.013, -9.625], [-5.73, 1.352, -9.619], [-3.863, -0.075, -9.601], [-7.702, -5.322, -9.574], [-3.862, -5.36, -9.538], [-1.952, 1.244, -9.531], [-9.632, -2.699, -7.743], [-7.659, 4.089, -7.747], [-1.89, -2.724, -7.719], [-7.693, -6.775, -7.7], [-5.75, 2.715, -7.699], [-5.772, -8.161, -7.683], [-7.694, -1.35, -7.692], [-3.856, -6.781, -7.667], [-5.776, -2.702, -7.673], [-3.834, -1.39, -7.669], [-5.775, -4.083, -5.767], [-5.762, 1.362, -5.771], [-1.91, -4.071, -5.778], [-5.764, -9.52, -5.762], [-9.617, -4.068, -5.799], [-3.839, -0.001, -5.767], [-7.698, -5.438, -5.766], [0.007, -0.004, -5.795], [-3.842, -5.427, -5.752], [-7.691, 0.003, -5.767], [-3.846, -1.36, -3.846], [-7.693, -6.8, -3.846], [-7.693, 4.08, -3.846], [-3.846, -6.8, -3.846], [-7.693, -1.36, -3.846], [-5.77, -8.159, -3.846], [-5.77, -2.72, -3.846], [-9.616, -2.72, -3.846], [-1.923, -2.72, -3.846], [-5.77, 2.72, -3.846], [-5.77, -9.519, -1.923], [-5.77, -4.08, -1.923], [-9.616, -4.08, -1.923], [-1.923, -4.08, -1.923], [-5.77, 1.36, -1.923], [-3.846, -5.44, -1.923], [-3.846, 0.0, -1.923], [-7.693, 0.0, -1.923], [0.0, 0.0, -1.923], [-7.693, -5.44, -1.923], [-3.846, -6.8, 0.0], [-3.846, -1.36, 0.0], [-7.693, -1.36, 0.0], [-7.693, 4.08, 0.0], [-7.693, -6.8, 0.0], [-1.923, -2.72, 0.0], [-5.77, -8.159, 0.0], [-5.77, 2.72, 0.0], [-9.616, -2.72, 0.0], [-5.77, -2.72, 0.0], [-1.923, -4.08, 1.923], [-5.77, -9.519, 1.923], [-5.77, 1.36, 1.923], [-9.616, -4.08, 1.923], [-5.77, -4.08, 1.923], [0.0, 0.0, 1.923], [-3.846, -5.44, 1.923], [-7.693, -5.44, 1.923], [-7.693, 0.0, 1.923], [-3.846, 0.0, 1.923], [-7.693, 4.08, 3.846], [-3.846, -6.8, 3.846], [-7.693, -6.8, 3.846], [-7.693, -1.36, 3.846], [-3.846, -1.36, 3.846], [-9.616, -2.72, 3.846], [-1.923, -2.72, 3.846], [-5.77, -2.72, 3.846], [-5.77, 2.72, 3.846], [-5.77, -8.159, 3.846], [-9.601, -4.068, 5.786], [-1.923, -4.097, 5.743], [-5.776, -4.059, 5.812], [-5.781, 1.35, 5.765], [-5.782, -9.538, 5.749], [-7.697, -0.03, 5.821], [0.012, 0.021, 5.741], [-3.864, -0.008, 5.781], [-7.69, -5.439, 5.771], [-3.859, -5.437, 5.752], [-1.925, -2.674, 7.6], [-3.862, -6.844, 7.629], [-7.683, 4.088, 7.634], [-5.794, -8.188, 7.664], [-7.692, -6.805, 7.69], [-5.776, 2.706, 7.687], [-3.858, -1.347, 7.728], [-9.62, -2.742, 7.749], [-5.768, -2.719, 7.793], [-7.707, -1.369, 7.81], [-1.959, -4.057, 9.455], [-3.823, -5.422, 9.467], [-0.018, -0.01, 9.552], [-1.938, 1.336, 9.59], [-7.645, -5.417, 9.598], [-5.781, 1.31, 9.602], [-9.61, -4.126, 9.674], [-3.87, -0.02, 9.693], [-5.726, -4.08, 9.742], [-7.772, 0.028, 9.752], [-3.594, -6.76, 11.336], [-7.763, 3.911, 11.328], [-2.072, -2.759, 11.362], [-5.595, -8.034, 11.376], [-5.702, 2.786, 11.386], [-7.6, -6.744, 11.519], [-3.931, -1.341, 11.674], [-9.664, -3.076, 11.812], [-5.67, -3.028, 11.942], [-8.304, -0.758, 11.96], [-7.692, -2.725, 13.16], [-2.513, -0.035, 13.192], [-4.391, -5.643, 13.219], [-7.971, -5.142, 13.235], [-4.802, -9.009, 13.327], [-2.522, -3.862, 13.359], [-7.685, 4.913, 13.393], [-6.369, -0.641, 13.454], [-5.426, 2.251, 13.593], [-10.132, -4.172, 13.88], [-5.007, -3.703, 14.297], [-8.561, 0.121, 14.329], [-4.241, -0.979, 14.418], [-6.239, -6.493, 14.432], [-3.189, 1.82, 14.493], [-7.665, 2.888, 14.545], [-9.523, -2.05, 14.721], [-3.498, -5.747, 15.578], [-1.575, -0.308, 15.563], [-8.834, -7.124, 15.557], [-7.828, -4.364, 15.592], [-5.912, 0.995, 15.603], [-2.542, -3.062, 15.606], [-4.438, -8.444, 15.631], [-6.855, -1.696, 15.64], [-9.642, -5.277, 16.349], [-11.268, -4.793, 16.363], [-6.005, -3.484, 16.357], [-5.308, -6.669, 16.372], [-9.391, 0.586, 16.389], [-3.366, -1.27, 16.381], [-7.024, -6.163, 16.381], [-7.702, 0.103, 16.4], [-4.327, -3.953, 16.398], [-6.75, 2.828, 16.408], [-5.053, -0.762, 16.42], [-0.776, -2.1, 16.409], [-2.39, 1.482, 16.423], [-4.126, 1.981, 16.427], [-8.669, -2.603, 16.532], [-2.674, -7.52, 16.554], [-5.829, 4.055, 17.49], [-0.687, -0.56, 17.491], [-8.703, -4.135, 17.525], [-4.374, -5.496, 17.521], [-6.958, -4.645, 17.511], [-7.939, -7.356, 17.502], [-2.434, -0.049, 17.517], [-1.663, -3.302, 17.526], [-6.778, 1.304, 17.53], [-2.638, -6.003, 17.556], [-3.588, -8.737, 17.556], [-5.032, 0.772, 17.534], [-5.984, -1.949, 17.543], [-3.409, -2.784, 17.536], [-7.724, -1.419, 17.559], [-5.328, -8.196, 17.548], [-7.584, 3.098, 18.393], [-3.26, 1.741, 18.393], [-8.542, 0.375, 18.406], [-4.201, -0.996, 18.403], [-9.508, -2.345, 18.487], [-5.18, -3.722, 18.403], [-10.468, -5.07, 18.416], [-6.155, -6.421, 18.387], [-5.907, 1.038, 19.614], [-1.583, -0.314, 19.606], [-6.869, -1.68, 19.621], [-2.544, -3.043, 19.616], [-7.836, -4.396, 19.611], [-3.508, -5.762, 19.628], [-8.796, -7.119, 19.603], [-4.469, -8.476, 19.629], [-0.76, -2.098, 20.476], [-4.125, 1.982, 20.483], [-1.724, -4.818, 20.485], [-5.082, -0.738, 20.482], [-2.696, -7.536, 20.516], [-6.049, -3.464, 20.477], [-3.651, -10.262, 20.481], [-7.013, -6.183, 20.474], [-6.727, 2.824, 20.474], [-2.402, 1.467, 20.487], [-7.686, 0.11, 20.482], [-3.357, -1.256, 20.484], [-8.645, -2.617, 20.505], [-4.324, -3.979, 20.485], [-9.614, -5.342, 20.475], [-5.29, -6.694, 20.484], [-1.681, -3.292, 21.578], [-5.042, 0.786, 21.582], [-2.647, -6.012, 21.597], [-5.997, -1.934, 21.57], [-3.608, -8.736, 21.596], [-6.965, -4.66, 21.564], [-0.721, -0.575, 21.575], [-7.932, -7.378, 21.575], [-6.763, 1.302, 21.583], [-2.444, -0.059, 21.576], [-7.733, -1.415, 21.575], [-3.408, -2.781, 21.577], [-8.7, -4.144, 21.571], [-4.368, -5.501, 21.593], [-5.806, 4.013, 21.577], [-5.33, -8.22, 21.593], [-7.586, 3.087, 22.44], [-3.262, 1.724, 22.457], [-8.55, 0.37, 22.442], [-4.222, -0.994, 22.45], [-9.512, -2.354, 22.459], [-5.188, -3.713, 22.446], [-10.473, -5.078, 22.441], [-6.151, -6.432, 22.448], [-5.896, 1.034, 23.676], [-1.603, -0.324, 23.658], [-6.876, -1.68, 23.607], [-2.571, -3.049, 23.657], [-7.839, -4.41, 23.607], [-3.519, -5.769, 23.686], [-8.79, -7.139, 23.671], [-4.472, -8.482, 23.681]]}, "structure_relaxed_in_r2scan": {"lattice_angstrom": [[-7.693, 5.44, 0.0], [-3.846, -10.879, 0.0], [-0.732, -3.319, 42.527]], "species": ["B", "B", "B", "B", "B", "B", "B", "B", "B", "B", "B", "B", "B", "B", "B", "B", "B", "B", "B", "B", "B", "B", "B", "B", "B", "B", "B", "B", "B", "B", "B", "B", "Ru", "Ru", "Ru", "Ru", "Ru", "Ru", "Ru", "Ru", "Si", "Si", "Ru", "Ru", "Ru", "Ru", "Ru", "Ru", "Si", "Si", "Si", "Si", "Ru", "Si", "Si", "Si", "Ru", "Si", "Si", "Si", "Si", "Si", "Si", "Si", "Si", "Si", "Si", "Si", "Si", "Si", "Si", "Si", "Si", "Si", "Si", "Si", "Si", "Si", "Si", "Si", "Si", "Si", "Si", "Si", "Si", "Si", "Si", "Si", "Si", "Si", "Si", "Si", "Si", "Si", "Si", "Si", "Si", "Si", "Si", "Si", "Si", "Si", "Si", "Si", "Si", "Si", "Si", "Si", "Si", "Si", "Si", "Si", "Si", "Si", "Si", "Si", "Si", "Si", "Si", "Si", "Si", "Si", "Si", "Si", "Si", "Si", "Si", "Si", "Si", "Si", "Si", "Si", "Si", "Si", "Si", "Si", "Si", "Si", "Si", "Si", "Si", "Si", "Si", "Si", "Si", "Si", "Si", "Si", "Si", "Si", "Si", "Si", "Si", "Si", "Si", "Si", "Si", "Si", "Si", "Si", "Si", "Si", "Si", "Si", "Si", "Si", "Si", "Si", "Si", "Si", "Si", "Si", "Si", "Si", "Si", "Si", "Si", "Si", "Si", "Si", "Si", "Si", "Si", "Si", "Si", "Si", "Si", "Si", "Si", "Ru", "Si", "Si", "Si", "Si", "Si", "Si", "Si", "Si", "Ru", "Ru", "Ru", "Ru", "Ru", "Ru", "Ru", "Si", "Ru", "Ru", "Ru", "Ru", "Ru", "Ru", "Ru", "Ru", "B", "B", "B", "B", "B", "B", "B", "B", "B", "B", "B", "B", "B", "B", "B", "B", "B", "B", "B", "B", "B", "B", "B", "B", "B", "B", "B", "B", "B", "B", "B", "B", "Ru", "Ru", "Ru", "Ru", "Ru", "Ru", "Ru", "Ru", "Ru", "Ru", "Ru", "Ru", "Ru", "Ru", "Ru", "Ru", "B", "B", "B", "B", "B", "B", "B", "B", "B", "B", "B", "B", "B", "B", "B", "B", "B", "B", "B", "B", "B", "B", "B", "B", "B", "B", "B", "B", "B", "B", "B", "B", "Ru", "Ru", "Ru", "Ru", "Ru", "Ru", "Ru", "Ru", "Ru", "Ru", "Ru", "Ru", "Ru", "Ru", "Ru", "Ru"], "cartesian_positions_angstrom": [[-1.011, -1.502, -18.012], [-3.879, -9.655, -18.017], [-6.951, 3.425, -18.014], [-8.879, -2.034, -18.017], [-2.919, -6.947, -18.015], [-9.826, -4.741, -17.995], [-6.28, -2.864, -18.012], [-4.536, -3.37, -17.996], [-7.243, -5.589, -17.966], [-5.503, -6.107, -17.984], [-1.956, -4.215, -17.97], [-4.363, 2.571, -17.965], [-3.605, -0.666, -17.975], [-6.481, -8.819, -17.984], [-7.922, 0.692, -17.979], [-5.332, -0.136, -17.991], [-7.012, 1.883, -16.964], [-0.953, 0.061, -16.948], [-7.947, -0.83, -16.953], [-5.321, 1.379, -16.922], [-6.254, -1.326, -16.964], [-3.852, -8.141, -16.919], [-9.863, -6.246, -16.872], [-8.898, -3.575, -16.872], [-4.576, -4.916, -16.896], [-2.668, 0.53, -16.896], [-2.876, -5.446, -16.881], [-7.203, -4.061, -16.865], [-5.546, -7.632, -16.868], [-8.167, -6.773, -16.818], [-1.904, -2.671, -16.829], [-3.63, -2.202, -16.81], [-7.805, 3.729, -16.084], [-9.761, -1.827, -16.093], [-10.705, -4.48, -16.082], [-5.428, -3.128, -16.067], [-6.371, -5.843, -16.042], [-8.8, 0.939, -16.034], [-4.477, -0.399, -16.028], [-3.496, 2.305, -16.018], [-6.174, 2.135, -15.179], [-7.113, -1.5, -15.169], [-1.782, 0.238, -14.975], [-2.725, -2.382, -14.901], [-4.687, -7.9, -14.922], [-9.106, -6.57, -14.88], [-3.74, -5.066, -14.931], [-7.977, -3.718, -14.859], [-10.228, -3.087, -13.957], [-7.526, 4.905, -13.907], [-5.628, -3.911, -13.722], [-3.544, -0.463, -13.614], [-8.709, -0.909, -13.625], [-1.997, -4.218, -13.573], [-6.252, -8.99, -13.451], [-7.352, -5.657, -13.512], [-4.896, 1.484, -13.506], [-6.78, 0.279, -13.35], [-4.903, -6.228, -13.314], [-9.727, -2.512, -11.694], [-7.578, 4.0, -11.666], [-5.706, -2.75, -11.62], [-1.845, -2.779, -11.637], [-5.669, 2.642, -11.576], [-7.601, -1.348, -11.531], [-3.766, -1.446, -11.508], [-7.731, -6.763, -11.417], [-5.906, -8.214, -11.261], [-4.043, -6.83, -11.255], [-9.624, -3.994, -9.76], [-7.649, 5.418, -9.739], [-1.861, -4.096, -9.654], [-5.749, -4.011, -9.617], [-7.642, -0.012, -9.608], [-5.73, 1.352, -9.61], [-3.871, -0.08, -9.582], [-7.686, -5.319, -9.601], [-3.846, -5.356, -9.506], [-1.949, 1.217, -9.5], [-9.623, -2.699, -7.755], [-7.648, 4.095, -7.753], [-1.882, -2.715, -7.732], [-7.684, -6.77, -7.715], [-5.739, 2.722, -7.699], [-5.764, -8.158, -7.681], [-7.69, -1.354, -7.681], [-3.845, -6.781, -7.651], [-5.774, -2.706, -7.669], [-3.838, -1.398, -7.662], [-5.773, -4.089, -5.765], [-5.755, 1.364, -5.772], [-1.905, -4.065, -5.785], [-5.76, -9.514, -5.761], [-9.611, -4.068, -5.806], [-3.832, 0.001, -5.767], [-7.694, -5.442, -5.772], [0.012, -0.0, -5.797], [-3.835, -5.425, -5.745], [-7.686, 0.008, -5.764], [-3.846, -1.36, -3.846], [-7.693, -6.8, -3.846], [-7.693, 4.08, -3.846], [-3.846, -6.8, -3.846], [-7.693, -1.36, -3.846], [-5.77, -8.159, -3.846], [-5.77, -2.72, -3.846], [-9.616, -2.72, -3.846], [-1.923, -2.72, -3.846], [-5.77, 2.72, -3.846], [-5.77, -9.519, -1.923], [-5.77, -4.08, -1.923], [-9.616, -4.08, -1.923], [-1.923, -4.08, -1.923], [-5.77, 1.36, -1.923], [-3.846, -5.44, -1.923], [-3.846, 0.0, -1.923], [-7.693, 0.0, -1.923], [0.0, 0.0, -1.923], [-7.693, -5.44, -1.923], [-3.846, -6.8, 0.0], [-3.846, -1.36, 0.0], [-7.693, -1.36, 0.0], [-7.693, 4.08, 0.0], [-7.693, -6.8, 0.0], [-1.923, -2.72, 0.0], [-5.77, -8.159, 0.0], [-5.77, 2.72, 0.0], [-9.616, -2.72, 0.0], [-5.77, -2.72, 0.0], [-1.923, -4.08, 1.923], [-5.77, -9.519, 1.923], [-5.77, 1.36, 1.923], [-9.616, -4.08, 1.923], [-5.77, -4.08, 1.923], [0.0, 0.0, 1.923], [-3.846, -5.44, 1.923], [-7.693, -5.44, 1.923], [-7.693, 0.0, 1.923], [-3.846, 0.0, 1.923], [-7.693, 4.08, 3.846], [-3.846, -6.8, 3.846], [-7.693, -6.8, 3.846], [-7.693, -1.36, 3.846], [-3.846, -1.36, 3.846], [-9.616, -2.72, 3.846], [-1.923, -2.72, 3.846], [-5.77, -2.72, 3.846], [-5.77, 2.72, 3.846], [-5.77, -8.159, 3.846], [-9.594, -4.066, 5.782], [-1.92, -4.092, 5.744], [-5.771, -4.055, 5.819], [-5.778, 1.358, 5.767], [-5.776, -9.537, 5.746], [-7.691, -0.022, 5.818], [0.021, 0.025, 5.742], [-3.861, -0.0, 5.778], [-7.683, -5.44, 5.779], [-3.853, -5.435, 5.756], [-1.918, -2.648, 7.584], [-3.852, -6.837, 7.639], [-7.673, 4.097, 7.638], [-5.777, -8.183, 7.655], [-7.684, -6.809, 7.702], [-5.774, 2.709, 7.693], [-3.851, -1.328, 7.729], [-9.607, -2.733, 7.737], [-5.758, -2.707, 7.795], [-7.697, -1.358, 7.803], [-1.947, -4.038, 9.422], [-3.819, -5.394, 9.463], [0.001, -0.01, 9.563], [-1.915, 1.349, 9.579], [-7.62, -5.412, 9.606], [-5.782, 1.317, 9.61], [-9.592, -4.118, 9.657], [-3.859, 0.002, 9.696], [-5.717, -4.044, 9.761], [-7.784, 0.027, 9.749], [-3.488, -6.697, 11.353], [-7.746, 3.923, 11.362], [-2.06, -2.741, 11.326], [-5.507, -7.995, 11.336], [-5.67, 2.791, 11.39], [-7.546, -6.748, 11.544], [-3.913, -1.346, 11.652], [-9.611, -3.107, 11.783], [-5.625, -3.028, 11.967], [-8.463, -0.77, 11.933], [-7.659, -2.624, 13.121], [-2.496, -0.054, 13.215], [-4.397, -5.673, 13.249], [-7.919, -5.049, 13.188], [-4.797, -9.028, 13.292], [-2.513, -3.795, 13.357], [-7.65, 4.865, 13.467], [-6.352, -0.6, 13.48], [-5.455, 2.197, 13.611], [-10.143, -4.156, 13.803], [-5.004, -3.731, 14.291], [-8.582, 0.123, 14.277], [-4.23, -1.028, 14.418], [-6.328, -6.518, 14.322], [-3.197, 1.826, 14.477], [-7.706, 2.819, 14.542], [-9.531, -2.066, 14.697], [-3.474, -5.75, 15.593], [-1.602, -0.319, 15.572], [-8.867, -7.168, 15.578], [-7.829, -4.376, 15.578], [-5.913, 0.977, 15.631], [-2.56, -3.071, 15.618], [-4.447, -8.473, 15.608], [-6.848, -1.704, 15.65], [-9.649, -5.29, 16.341], [-11.27, -4.82, 16.348], [-5.996, -3.498, 16.344], [-5.332, -6.685, 16.323], [-9.388, 0.576, 16.39], [-3.379, -1.287, 16.395], [-7.046, -6.198, 16.343], [-7.72, 0.083, 16.402], [-4.34, -3.973, 16.396], [-6.771, 2.804, 16.398], [-5.059, -0.774, 16.426], [-0.789, -2.118, 16.41], [-2.399, 1.476, 16.412], [-4.133, 1.965, 16.412], [-8.674, -2.614, 16.514], [-2.667, -7.537, 16.533], [-5.851, 4.04, 17.497], [-0.687, -0.563, 17.487], [-8.71, -4.153, 17.51], [-4.394, -5.514, 17.507], [-6.962, -4.663, 17.492], [-7.949, -7.359, 17.498], [-2.441, -0.058, 17.523], [-1.676, -3.316, 17.533], [-6.793, 1.288, 17.538], [-2.642, -6.02, 17.555], [-3.591, -8.748, 17.542], [-5.036, 0.757, 17.542], [-5.986, -1.968, 17.547], [-3.426, -2.801, 17.548], [-7.73, -1.431, 17.56], [-5.328, -8.204, 17.522], [-7.598, 3.079, 18.401], [-3.267, 1.734, 18.383], [-8.552, 0.361, 18.414], [-4.2, -1.006, 18.413], [-9.518, -2.361, 18.476], [-5.194, -3.748, 18.409], [-10.481, -5.088, 18.409], [-6.17, -6.445, 18.371], [-5.909, 1.034, 19.61], [-1.587, -0.316, 19.601], [-6.869, -1.683, 19.619], [-2.549, -3.044, 19.614], [-7.838, -4.394, 19.599], [-3.503, -5.764, 19.615], [-8.796, -7.124, 19.595], [-4.466, -8.477, 19.613], [-0.762, -2.104, 20.473], [-4.127, 1.976, 20.478], [-1.723, -4.823, 20.484], [-5.088, -0.742, 20.484], [-2.694, -7.543, 20.508], [-6.053, -3.469, 20.477], [-3.649, -10.266, 20.472], [-7.015, -6.188, 20.462], [-6.73, 2.821, 20.475], [-2.405, 1.467, 20.478], [-7.688, 0.105, 20.484], [-3.362, -1.258, 20.49], [-8.649, -2.62, 20.501], [-4.326, -3.984, 20.483], [-9.618, -5.346, 20.465], [-5.293, -6.697, 20.468], [-1.678, -3.3, 21.573], [-5.046, 0.786, 21.584], [-2.645, -6.016, 21.592], [-6.003, -1.939, 21.574], [-3.608, -8.742, 21.582], [-6.97, -4.664, 21.556], [-0.718, -0.581, 21.568], [-7.935, -7.38, 21.571], [-6.767, 1.296, 21.588], [-2.446, -0.061, 21.57], [-7.734, -1.422, 21.578], [-3.412, -2.784, 21.573], [-8.702, -4.149, 21.563], [-4.371, -5.506, 21.584], [-5.808, 4.009, 21.573], [-5.334, -8.222, 21.577], [-7.594, 3.078, 22.445], [-3.264, 1.716, 22.456], [-8.553, 0.355, 22.448], [-4.23, -1.003, 22.456], [-9.517, -2.367, 22.458], [-5.19, -3.719, 22.447], [-10.475, -5.084, 22.435], [-6.152, -6.435, 22.44], [-5.887, 1.04, 23.676], [-1.596, -0.318, 23.641], [-6.867, -1.673, 23.622], [-2.562, -3.045, 23.637], [-7.835, -4.409, 23.608], [-3.508, -5.759, 23.673], [-8.788, -7.142, 23.661], [-4.461, -8.467, 23.654]]}}], "notes_on_the_results": {"notes": ["in its cell the two crystals have mixed, so the interface isn't abrupt: the barrier there is that of the mixed layer found, and not of the contact's own crystal and face, and the interface energy includes the heat of that reaction, as far as this thin cell and short search let it go", "the search could add or remove atoms at the chemical potentials given, as if from a reservoir, and the interface energy includes what that gained; had the two crystals been their only source, with pure elements left over, the same cells would give 1.48 J/m², or less if those elements reacted in turn"]}, "run_times": ["structure search with the learned potential PET-MAD, 7 runs (118 to 310 atoms): 519 to 1,695 s each on 16 vCPUs (AMD EPYC, Intel Xeon).", "r²SCAN relaxation in our DFT code (310 atoms): 572 s on 16 vCPUs (AMD EPYC).", "r²SCAN single point in our DFT code (310 atoms): 504 s on 60 vCPUs (AMD EPYC)."]}